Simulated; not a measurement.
{"formula": "Cu3Mo2O9", "space_group": "Pnma", "property": "effective masses", "method": {"name": "r²SCAN without spin–orbit coupling or phonons, as the bare bands' conductivity masses, averaged over each edge's carriers at 300 K", "program": "The DFT code and BoltzTraP2 26.3.1", "known_error": "We have no test on magnets or on bands as narrow as its electrons' and holes', whose masses depend strongly on the functional, and whose real carriers often hop as small polarons."}, "notes": ["A carrier's mass is the harmonic mean over directions.", "The distance to the next band is the least at one k-point, among the states within 0.1 eV of the edge.", "The moments are held in their order, which a real crystal may have lost at 300 K. Another order, even of nearly the same energy, can halve or double a heavy mass.", "Values are capped at 50 mₑ. A heavier mass is only rough, and the interpolation's noise can make it far too light.", "Coordinates of k are in the reciprocal axes of the conventional cell.", "The remaining notes are on the crystal's structure and ground state.", "A real form can lie above another if it is made at high pressure or temperature. DFT can also misrank two forms, as r²SCAN puts rutile above anatase, and hcp Co above bcc.", "r²SCAN can choose the wrong magnetic order, or give one to a crystal that really has none."], "caution": "Some of these results are doubtful; see the notes after them.", "values": {"electron_mass_mₑ": 24, "electron_masses_by_direction_mₑ": {"along c": 12, "along a": 32, "along b": "over 50"}, "electron_density_of_states_mass_mₑ": 12, "effective_density_of_conduction_states_at_300_K_per_cm3": 1e+21, "conduction_bottom_at": "Γ", "distance_to_the_next_conduction_band_of_its_spin_eV": 0.0, "hole_mass_mₑ": 15, "hole_masses_by_direction_mₑ": {"along b": 7.2, "along a": 22, "along c": 46}, "hole_density_of_states_mass_mₑ": 12, "effective_density_of_valence_states_at_300_K_per_cm3": 1e+21, "valence_top_at": "Γ", "distance_to_the_next_valence_band_of_its_spin_eV": 0.0}, "structure": {"cell": {"a": 7.776, "b": 6.836, "c": 14.595}, "sites": [["Cu", "4a", 0, 0, 0], ["Cu", "4c", 0.156, 0.25, 0.1344], ["Cu", "4c", 0.3022, 0.25, 0.9327], ["Mo", "4c", 0.1379, 0.25, 0.3813], ["Mo", "4c", 0.2493, 0.25, 0.6583], ["O", "4c", 0.0435, 0.25, 0.607], ["O", "4c", 0.0932, 0.25, 0.0066], ["O", "4c", 0.176, 0.25, 0.2625], ["O", "4c", 0.2232, 0.25, 0.7749], ["O", "4c", 0.4185, 0.25, 0.0975], ["O", "8d", 0.1279, 0.5373, 0.1231], ["O", "8d", 0.2313, 0.0358, 0.431]], "relaxed_in": "r²SCAN", "starting_structure": "a calculated one from the Materials Project"}, "ground_state": {"method": "r²SCAN", "program": "dft", "energy_above_hull_meV_per_atom": 10, "magnetic_order": "antiferromagnetic"}, "notes_on_the_results": {"notes": ["Electrons, whose edge lies at Γ: 12.5 mₑ along c, 31.7 along a and 73 along b, with a harmonic mean of 23.9. Their density-of-states mass, with all bands and valleys, is 11.7 mₑ. At the edge's own wavevector, the next band of its spin lies 0.07 eV higher. Among the states within 0.1 eV of the edge, that vertical distance falls to zero.", "HSE06 puts the valence top at zone-boundary point k = (0.5, 0, 0), so the holes' masses may differ from these.", "The gap of these bands, 1.21 eV, is well under HSE06's, 3.45, but HSE06 can overstate the gaps of such compounds, so either may be the nearer.", "The remaining notes are on the crystal's structure and ground state.", "The crystal's relaxation began in space group Pna2_1 with 56 atoms in the primitive cell, and ended within 0.03 Å of the higher symmetry of space group Pnma.", "Another structure of this formula, one from the Materials Project in space group P-1, lies 7 meV per atom below the crystal.", "In its magnetic order, a distortion shifts atoms by up to 0.01 Å, which is averaged out in the structure that is given.", "Without a U, the gap in r²SCAN of a compound with moments on an open d shell can be several times too narrow."]}, "run_times": {"this_property": ["r²SCAN single point with band energies, 7 runs (56 atoms, 60 k-points, spin-polarised): from 4.1 min (bands at 38 k-points) to 9.8 min (bands at 160 k-points) on 16 vCPUs (AMD EPYC), summing to 52 min.", "BoltzTraP2, band interpolation and Boltzmann transport (56 atoms, 32 bands, 274 irreducible k-points): 7 s on 4 vCPUs (AMD EPYC).", "Together these used 14 vCPU-hours."]}}